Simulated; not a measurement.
{"formula": "Sc3CoGa", "space_group": "Fmmm", "property": "relaxed structure and formation energy", "method": {"name": "r²SCAN", "program": "dft", "known_error": "On magnetic metals in our tests, it missed measured formation enthalpies by 0.08 eV per atom and volumes by 2% on average. Its competing phases and elements may have used any of our builds. Put on one zero, their energies agreed within 0.13 meV per atom in nine of ten, but about one magnetic run in fifty ended in another state."}, "notes": ["The hull is built from a list of measured and predicted phases of these elements, in the same method. Most of those were relaxed by a learned potential and then loosely by DFT, which in a few left the potential's cell as it was.", "In our tests the cohesive energies of 22 transition metals missed by 0.4 eV per atom on average, and a compound carries its elements' errors in proportion.", "The states at the Fermi level are averaged over about 0.1 eV.", "A label such as Sc1 counts that element's sites, in the structure's order.", "The formation energy is relative to hcp Sc (ferromagnetic in r²SCAN, unlike the real metal; the moments lower that metal by about 40 meV per Sc atom), ferromagnetic fcc Co (lower in r²SCAN than its usual form) and α-Ga.", "Our list of phases has no other structure of this formula, so none was compared.", "r²SCAN puts the magnetic metals Cr, Fe and Co too low in energy beside many of their compounds, so one that has been made can seem unstable, most of all where that element is among its competing phases. In our tests, the formation energies of CoSb, Co₂P, Zr₂Co, HfCo₂, FeGe, FeSi and Cr₃Si lay about 0.1 to 0.2 eV per atom above measured ones, but those of Pt's alloys with Cr or Fe (CrPt₃, FePt, FePt₃ and Fe₃Pt) lay about as far below.", "r²SCAN can give a metal moments that are too large, or that the real one lacks, and can choose the wrong order."], "structure": {"cell": {"a": 5.976, "b": 8.54, "c": 14.766}, "sites": [["Sc", "8i", 0, 0, 0.1985], ["Sc", "16m", 0, 0.1902, 0.3941], ["Co", "8f", 0.25, 0.25, 0.25], ["Ga", "8g", 0.1994, 0, 0]], "relaxed_in": "r²SCAN", "before_relaxation": {"source": "a calculated one from the Alexandria database", "space_group": "C2/m", "cell": {"a": 8.71, "b": 5.864, "c": 8.504, "beta": 119.1}, "sites": [["Sc", "4i", 0.0542, 0, 0.2679], ["Sc", "4i", 0.303, 0, 0.1096], ["Sc", "4i", 0.3032, 0, 0.696], ["Co", "4g", 0, 0.2618, 0], ["Ga", "4h", 0, 0.294, 0.5]]}}, "values": {"formation_energy_eV_per_atom": -0.339, "energy_above_hull_meV_per_atom": 127, "cohesive_energy_eV_per_atom": 4.27, "band_gap_eV": 0.0, "states_at_fermi_level_per_eV_per_atom": 0.74, "unenhanced_sommerfeld_coefficient_mJ_per_K2_per_mol_of_atoms": 1.75, "density_g_per_cm3": 4.65, "volume_Å3_per_atom": 18.84, "magnetic_order": "antiferromagnetic", "kind_of_order_is_decided_in_this_method": true, "net_moment_μB_per_formula_unit": 0.0, "dimensions_of_bonding": 3, "is_polar": false, "nearest_neighbours_Å": {"Ga–Ga": 2.38, "Sc–Co": 2.65}, "neighbours": {"Sc1": "4 Co at 2.71 Å, 10 Sc at 2.98 to 3.67 Å and 2 Ga at 3.16 Å", "Sc2": "2 Co at 2.65 Å, 4 Ga (2 at 2.88 and 2 at 3.30 Å) and 8 Sc at 2.98 to 3.67 Å", "Co": "8 Sc (4 at 2.65 and 4 at 2.71 Å) and 2 Co at 2.99 Å", "Ga": "1 Ga at 2.38 Å and 10 Sc (4 at 2.88, 2 at 3.16 and 4 at 3.30 Å)"}, "lowest_mixture_of_other_formulas": [{"formula": "Sc8CoGa3", "space_group": "P6_3mc", "share_of_atoms": 0.6, "formation_energy_eV_per_atom": -0.498, "structure_is_by_analogy": true}, {"formula": "Sc3Co2Ga", "space_group": "P4/mmm", "share_of_atoms": 0.3, "formation_energy_eV_per_atom": -0.459, "structure_is_from": "Alexandria"}, {"formula": "ScCo", "space_group": "Pm-3m", "share_of_atoms": 0.1, "formation_energy_eV_per_atom": -0.295, "structure_is_from": "the Materials Project"}], "energy_above_that_mixture_meV_per_atom": 127}, "notes_on_the_results": {"notes": ["DFT reaches this structure both by itself and after a learned potential has taken the relaxation's first steps. No distortion of lower symmetry was looked for, except any that an order of spins or orbitals brings, so the crystal may be unstable against one.", "The crystal's relaxation began in space group C2/m with 10 atoms in the primitive cell, and ended within 0.03 Å of the higher symmetry of space group Fmmm."]}, "run_times": {"relaxation_and_ground_state": ["The learned potential PET-OMat, first guess at the structure, which DFT may not use (10 atoms): 10 s on 4 vCPUs (AMD EPYC).", "r²SCAN single point, 7 runs (10 atoms): from 17 s (288 k-points, light settings) to 37 s (63 k-points, spin-polarised) on 4 vCPUs, summing to 2.8 min.", "r²SCAN single point, 18 runs (spin-polarised, light settings): from 15 s (10 atoms, 240 k-points) to 80 s (40 atoms, 72 k-points) on 16 vCPUs (AMD EPYC), summing to 9.7 min.", "r²SCAN relaxation, 14 runs: from 9 s (10 atoms, 75 k-points, 6 steps) to 2.5 min (20 atoms, 240 k-points, spin-polarised, 3 steps) on 16 vCPUs, summing to 14 min.", "r²SCAN single point with band energies (20 atoms, 240 k-points, bands at 196 k-points, spin-polarised): 1.8 min on 16 vCPUs (AMD EPYC).", "Together these used 7.0 vCPU-hours."]}}